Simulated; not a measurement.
{"formula": "Ti12Nb6Ir", "space_group": "R-3", "property": "electric field gradients and quadrupole couplings", "method": {"name": "r²SCAN", "program": "dft", "known_error": "These runs use's own PAW data, which differ from the ground state's."}, "notes": ["The gradients are for atoms at rest. Vzz is the tensor's principal value of largest size. A coupling is the size of eQVzz/h, for the isotope's tabulated quadrupole moment Q (Stone, IAEA, INDC(NDS)-0833, 2021). A site's number counts its element's sites in the structure's order.", "Spin–orbit coupling is left out, which can move the gradients at and beside Ir. In our tests it moved some heavy elements' by next to nothing, and Bi's in Bi₂Se₃ by over half."], "caution": "Some of these results are doubtful; see the notes after them.", "structure": {"cell": {"a": 9.754, "c": 12.163}, "sites": [["Ti", "18f", 0.0317, 0.1816, 0.8042], ["Ti", "18f", 0.0591, 0.8505, 0.4159], ["Nb", "18f", 0.0277, 0.4289, 0.702], ["Ir", "3a", 0, 0, 0]], "relaxed_in": "r²SCAN", "starting_structure": "a calculated one from the Alexandria database"}, "values": {"sites": {"Ti1": {"Vzz_1e21_V_per_m2": -2.19, "asymmetry": 0.52, "isotope": "49Ti", "quadrupole_coupling_size_MHz": 13.1, "highest_NQR_line_MHz": 2.72}, "Ti2": {"Vzz_1e21_V_per_m2": 2.89, "asymmetry": 0.69, "isotope": "49Ti", "quadrupole_coupling_size_MHz": 17.3, "highest_NQR_line_MHz": 3.51}, "Nb": {"Vzz_1e21_V_per_m2": -5.21, "asymmetry": 0.54, "isotope": "93Nb", "quadrupole_coupling_size_MHz": 40.3, "highest_NQR_line_MHz": 6.55}, "Ir": {"Vzz_1e21_V_per_m2": -3.2, "asymmetry": 0.0, "Vzz_axis": "along c", "isotope": "191Ir", "quadrupole_coupling_size_MHz": 63.1, "highest_NQR_line_MHz": 31.6}}}, "ground_state": {"method": "r²SCAN", "program": "dft", "energy_above_hull_meV_per_atom": 107, "magnetic_order": "none"}, "notes_on_the_results": {"notes": ["By Löwdin's projections in the DFT code, Ir's d orbitals hold 7.92 electrons, and dxy + dx²−y² − (dxz + dyz)/2 − dz² is +0.04, with z along the axis of Vzz. These counts move charge from anions to cations, so they compare only between sites with like neighbours, and to about 0.03 electron. A positive imbalance makes Vzz more positive, but uneven p orbitals, which aren't counted, often outweigh it.", "The gradient at Ir is less sure than the known error says.", "At Ti1, Ti2 and Nb, a coarser mesh of k-points may change the gradient by up to a quarter, or by 0.04 × 10²¹ V/m² where it is small."]}, "run_times": {"this_property": ["r²SCAN single point with electric field gradients (19 atoms, 648 k-points): 85 s on 16 vCPUs (Intel Xeon).", "r²SCAN single point with electric field gradients on a coarser k-mesh as a check (19 atoms, 250 k-points): 2.3 min on 4 vCPUs (Intel Xeon).", "r²SCAN single point (19 atoms, 250 k-points): 23 s on 16 vCPUs (Intel Xeon).", "Together these used 38 vCPU-minutes."]}}